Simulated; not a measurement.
{"formula": "V2O5", "space_group": "C2/c", "property": "orbital make-up of the electronic states", "method": {"name": "r²SCAN, with Löwdin's projections of the states", "program": "our DFT code", "known_error": "In our tests on 61 crystals, our DFT code and VASP agreed within 0.05 eV on a centre and 1 point on a share nine times in ten, but another choice of orbitals often changes a share by 10 to 60% of itself, and typically moves a centre by 0.1 eV, or by 0.3 for an early metal's d and 0.7 for a metal's p."}, "notes": ["Our DFT code projects the states on free atoms' orbitals, made orthogonal by Löwdin's method, and our own script averages over energy, so counts and shares are approximate.", "A shell's centre is the mean energy of the middle 80% of its filled states, over all its element's atoms, and its marks are the means around their 10% and 90% points. Its count includes its share of the bonds, so a formally empty shell has one too.", "What a shell has below the lowest energy that is counted, as in the 2s bands of N, O and F, is left out, so its count can be short.", "Energies are from the valence-band top, and states are counted down to −12 eV. A shell may have gaps between its marks, so its centre is a mean and needn't be a level. Weight in a distant band can pull a mark far out, and the centre too.", "The shares of the highest filled and the lowest empty state are means over any states that are degenerate with them. Those within 0.3 eV can differ, since a flatter band nearby can outweigh that state.", "The rest of the states lies in shells that aren't named, such as most elements' outer s, or in no orbital, as between the atoms. Most metals' empty p shells aren't projected on, so their neighbours' counts and shares take in part of that weight.", "The remaining notes are on the crystal's structure and ground state.", "A real form can lie above another if it is made at high pressure or temperature. DFT can also misrank two forms, as r²SCAN puts rutile above anatase, and hcp Co above bcc.", "The gap in r²SCAN is typically 20 to 30% too narrow, by our tests."], "values": {"filled_shells": {"V 3d": {"electrons_per_atom": 2.9, "centre_eV": -3.6, "lower_mark_eV": -5.2, "upper_mark_eV": -1.5}, "O 2p": {"electrons_per_atom": 4.7, "centre_eV": -2.75, "lower_mark_eV": -5.0, "upper_mark_eV": -0.6}}, "shares_within_0.3_eV_of_the_valence_band_top_percent": {"O 2p": 95, "V 3d": 4, "the rest": 1}, "shares_within_0.3_eV_of_the_conduction_band_bottom_percent": {"V 3d": 86, "O 2p": 12, "the rest": 1}, "shares_of_the_highest_filled_state_percent": {"O 2p": 97, "V 3d": 2, "the rest": 1}, "shares_of_the_lowest_empty_state_percent": {"V 3d": 92, "O 2p": 7, "the rest": 1}}, "structure": {"cell": {"a": 11.847, "b": 4.646, "c": 5.343, "beta": 103.85}, "sites": [["V", "8f", 0.1413, 0.2388, 0.24], ["O", "4e", 0, 0.1147, 0.25], ["O", "8f", 0.1094, 0.4375, 0.982], ["O", "8f", 0.2039, 0.0681, 0.6326]], "relaxed_in": "r²SCAN", "starting_structure": "a calculated one from the Materials Project"}, "ground_state": {"method": "r²SCAN", "program": "our DFT code", "energy_above_hull_meV_per_atom": 47, "magnetic_order": "none"}, "notes_on_the_results": {"notes": ["The remaining notes are on the crystal's structure and ground state.", "The crystal lies 47 meV per atom above another structure of this formula, one from our own calculations in space group P4/nmm."]}, "run_times": {"this_property": ["Our DFT code, r²SCAN single point with density of states (14 atoms, 180 k-points, 1,859-point k-mesh for the density of states): 43 s on 16 vCPUs (Intel Xeon)."]}}